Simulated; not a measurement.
{"formula": "B6P", "space_group": "R-3m", "property": "relaxed structure and formation energy", "method": {"name": "r²SCAN", "program": "dft", "known_error": "On alloys and other crystals with few anions or none in our tests, it missed measured formation enthalpies by 0.05 eV per atom and volumes by 1.5% on average."}, "notes": ["A learned potential took the relaxation's first steps, and DFT finished it. No distortion of lower symmetry was looked for, except any that an order of spins or orbitals brings, so the crystal may be unstable against one.", "The hull is built from a list of measured and predicted phases of these elements, in the same method. Most of those were relaxed by a learned potential and then loosely by DFT, which in a few left the potential's cell as it was.", "A label such as B1 counts that element's sites, in the structure's order.", "Our list of phases has no other structure of this formula, so none was compared.", "The gap in r²SCAN is typically 20 to 30% too narrow, by our tests."], "values": {"formation_energy_eV_per_atom": -0.326, "energy_above_hull_meV_per_atom": 0, "cohesive_energy_eV_per_atom": 6.12, "band_gap_eV": 2.67, "gap_is_direct": false, "least_direct_gap_eV": 2.74, "density_g_per_cm3": 2.61, "volume_Å3_per_atom": 8.72, "magnetic_order": "none", "dimensions_of_bonding": 3, "is_polar": false, "nearest_neighbours_Å": {"B–B": 1.74, "B–P": 1.91}, "neighbours": {"B1": "6 B at 1.74 to 1.88 Å", "B2": "5 B (2 at 1.75, 2 at 1.77 and 1 at 1.80 Å) and 1 P at 1.91 Å", "P": "3 B at 1.91 Å and 1 P at 2.24 Å"}, "lowest_mixture_of_other_formulas": [{"formula": "B", "share_of_atoms": 0.714}, {"formula": "BP", "space_group": "F-43m", "share_of_atoms": 0.286, "formation_energy_eV_per_atom": -0.484, "structure_is_from": "the Materials Project"}], "energy_above_that_mixture_meV_per_atom": -187}, "measured": ["The measured band gap is 3.35 eV, at an unstated temperature, taken here to be of the form with space group R-3m (quoted by Frye et al., Journal of Vacuum Science & Technology A, 2015).", "The measured bulk modulus is 192 ± 11 GPa, at 300 K, by x-ray diffraction under pressure, on a powder (Solozhenko et al., arXiv:1612.05384, 2016).", "The measured isotropic shear modulus is 205 GPa, taking Poisson's ratio as 0.11, by nanoindentation, on a polycrystal (Solozhenko and Bushlya, arXiv:1901.06272, 2019).", "The measured isotropic Young's modulus is 454 GPa, by nanoindentation, on a fine-grained polycrystal (Solozhenko and Bushlya, arXiv:1901.06272, 2019).", "The measured hardness is 35 GPa, a Vickers hardness, under 3 N, by microindentation, on a fine-grained polycrystal (Solozhenko and Bushlya, arXiv:1901.06272, 2019).", "The measured melting point is 2393 K, by melting under inert gas pressure (Slack et al., Journal of Physics and Chemistry of Solids, 1983).", "The measured mean linear thermal expansion is 5.97 × 10⁻⁶/K, from 298 to 1,280 K, by synchrotron x-ray diffraction, on a powder (Cherednichenko and Solozhenko, arXiv:1907.03144, 2019).", "The measured linear thermal expansion is 6.5 × 10⁻⁶/K, along c, from 298 to 1,280 K, by synchrotron x-ray diffraction, on a powder (Cherednichenko and Solozhenko, arXiv:1907.03144, 2019). Expansion usually quickens as a crystal warms, so a value that takes in higher temperatures tends to lie above the one at 300 K.", "The measured linear thermal expansion is 5.7 × 10⁻⁶/K, in the basal plane, from 298 to 1,280 K, by synchrotron x-ray diffraction, on a powder (Cherednichenko and Solozhenko, arXiv:1907.03144, 2019). Expansion usually quickens as a crystal warms, so a value that takes in higher temperatures tends to lie above the one at 300 K.", "A measured gap includes the effects of vibrations and of spin–orbit coupling, which usually narrow it, and an optical one is lower again by the exciton's binding. Where the gap is indirect, a value that isn't said to be direct or indirect may be the lowest direct gap.", "Measured: band gap 3.3 eV (300 K, indirect).", "Measured: band gap 3.3 eV (boron carbide type, 300 K, indirect, E perpendicular to c, optical absorption).", "Measured: density 2.599 g/cm³ (boron carbide type, 300 K, pycnometric).", "Measured: density 2.597 g/cm³ (boron carbide type, 300 K, X-ray).", "Measured: formation enthalpy -129.7 kJ/mol (298 K, from white phosphorus; uncertainty up to 25 kcal/mol; assumed Debye temperature used, vapour equilibrium)."], "structure": {"cell": {"a": 5.98, "c": 11.829}, "sites": [["B", "18h", 0.1046, 0.8954, 0.3826], ["B", "18h", 0.1555, 0.8445, 0.5284], ["P", "6c", 0, 0, 0.0948]], "relaxed_in": "r²SCAN", "before_relaxation": {"source": "a calculated one from the Materials Project", "space_group": "R-3m", "cell": {"a": 5.979, "c": 11.828}, "sites": [["B", "18h", 0.1046, 0.8954, 0.3826], ["B", "18h", 0.1556, 0.8444, 0.5285], ["P", "6c", 0, 0, 0.0947]]}}, "notes_on_the_results": {"notes": ["The formation energy is relative to α-rhombohedral B and black P (measured enthalpies start from red P or else from white P, which lies higher).", "The relaxed crystal is itself among the listed phases, one from the Materials Project, and the Materials Project or the COD lists a sample in its space group.", "No moments survive from a start with parallel spins.", "The band gap is indirect, from the zone-boundary point k = (0, 0, 1.5) to the zone-boundary point k = (0.5, 0, 0.5). The least direct gap lies at the zone-boundary point k = (0.5, 0, 0.5). Here k is in the reciprocal axes of the conventional cell."]}, "run_times": {"relaxation_and_ground_state": ["r²SCAN single point, 2 runs (14 atoms): 5 s (80 k-points, spin-polarised) and 5 s (7×7×7 k-mesh) on 4 vCPUs.", "r²SCAN relaxation (14 atoms, 80 k-points, 5 steps): 4 s on 4 vCPUs (AMD EPYC).", "r²SCAN single point with band energies, 3 runs (14 atoms, 80 k-points): from 3 s (bands at 74 k-points) to 6 s (bands at 33 k-points) on 4 vCPUs, summing to 12 s.", "Together these used 1.7 vCPU-minutes."]}}